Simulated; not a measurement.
{"material": "amorphous SiO₂/largely crystalline HfO₂ with an oxide layer of Ho", "family": "dipole layers between amorphous silica and largely crystalline hafnia", "design": {"dopant": "Ho", "codopant": null, "share": 50}, "added_cations_1e14_per_cm2": {"Ho": 7.26}, "method": "Learned potentials made this structure. NEP89 quenched the two films, and PET-MAD relaxed them, and then, with every mass set to 25 u, melted the middle of the stack at 5000 K, held it at 3200 K for 4.5 ps, cooled it to 1400 K in 9 ps and then to 100 K, and relaxed it. r²SCAN in our DFT code at 500 eV (PAW, Γ point, dipole correction) then relaxed it for up to 12 steps, towards 0.12 eV/Å. Atoms tagged 0 stayed where the potentials put them, and those tagged 2 moved as one body. The undoped stacks' and crystalline oxides' values were calculated beforehand in our DFT code, with the same PAW files. A threshold shift is the vacuum step of a blank, which is the same stack with a layer of HfO₂, less this stack's. The learned potential is poor for open 4f shells, so it melted Y in place of Ho, and only the DFT relaxation tells the two apart. There Ho is trivalent, with its 4f electrons held in the core, so their levels are left out of the gap.", "check_against_measurements": "This method missed its check: for six elements, differences between mean shifts were 0.32 V off, where 0.25 was allowed and predicting no change gives 0.44. That supports a large change's direction, and not its size. The other quantities are unchecked. No measured shift was compared for Ho.", "limits": "There is no silicon channel, gate metal or fixed charge, and the layer was put at the interface by hand. The potentials have no explicit long-range electrostatics. PET-MAD's energies favour large dipoles more than r²SCAN's do, so it probably exaggerates differences between layers. The slab's free faces can set its gap. The melt's height is fixed by an assumed volume for each oxide, which the added thickness mostly repeats.", "note": "This is one small glass. Its step scatters from glass to glass by 0.6 to 1.2 V, depending on the layer, so only the mean of many is a prediction. A state's shares are as our DFT code divides it among the atoms, and another division would give other shares.", "caution": "Some of these results are doubtful; see the notes after them.", "zero_of_the_shifts": "The blank only adds HfO₂ to HfO₂, which should shift nothing, yet its vacuum step lies 0.26 ± 0.05 V from that of the stack with no layer, for an unknown cause. So the zero of these shifts is unsure by about that much, and those from the blank were mostly more negative than the measured ones.", "threshold_shift_of_all_cells_V": {"mean": -0.288, "standard_error": 0.065, "cells": 128, "mean_from_the_stack_with_no_layer": -0.023}, "r2SCAN": {"vacuum_step_hafnia_less_silica_eV": -0.989, "slab_gap_eV": 3.921, "highest_filled_state_shares": {"Si": 0.0, "O": 0.95, "Hf": 0.01, "Ho": 0.04}, "lowest_empty_state_shares": {"Si": 0.0, "O": 0.48, "Hf": 0.51, "Ho": 0.01}, "threshold_shift_V": -0.551, "largest_force_left_eV_per_angstrom": 0.061, "dopants": {"Ho": {"effective_coordination_number": 5.07, "oxygen_bond_angstrom": 2.253, "share_of_its_oxygens_on_Si": 0.44, "share_of_its_oxygens_on_Hf": 0.68}}, "Si_O_Si_bridges": 40, "oxygens_on_one_Si": 16, "O_O_bonds": 0}, "structure_from_the_learned_potentials": {"cell_angstrom": [10.5, 10.5, 30.0], "elements": "Si O Si O O O O Si Si Si O Si Si O O O O O Si O O O Si Si O O Si O O Si Si O Si O O O O O Si O O Si O O O O O Si Si O O O O Si Si O O O O O O Si Si O O O O Si O Si O O O Hf Hf O Hf Hf O Hf Hf O O O O O O O O O Hf Hf Hf O O O O O O O Hf Hf Hf Hf O O O O Hf O O O Hf O O Hf O O O O O Hf O O O O O Hf O O O O Hf O Hf Hf Hf Hf O O O O O Hf Ho O Ho O O O O O O Ho O O Ho O O Ho Ho O Ho Ho", "tags": "11111001000011011001110101010110000100111000010100101100000111001011101122211121121121111122211112121112121211111212221211212212111211111211122111111111111111111111", "positions_angstrom": [[6.302, 7.005, 9.893], [0.162, 0.588, 12.57], [9.942, 3.741, 9.969], [4.636, 2.214, 12.674], [7.434, 0.355, 10.342], [4.228, 0.771, 6.343], [3.615, 0.023, 8.697], [0.109, 6.505, 10.514], [8.544, 1.323, 6.459], [1.654, 8.799, 6.963], [7.317, 7.693, 6.44], [6.32, 3.353, 6.495], [0.515, 4.418, 14.512], [10.042, 2.415, 10.911], [10.498, 6.438, 8.884], [7.003, 6.453, 11.273], [8.318, 3.722, 9.388], [3.289, 8.769, 6.794], [4.272, 9.977, 7.312], [1.45, 6.879, 11.274], [8.287, 10.376, 15.219], [6.288, 8.631, 10.138], [1.027, 1.058, 6.174], [6.666, 3.382, 9.372], [3.034, 5.487, 8.36], [6.289, 2.533, 10.681], [7.544, 6.204, 7.083], [9.426, 7.526, 11.012], [8.376, 9.32, 8.323], [6.15, 1.879, 12.143], [7.743, 3.179, 17.254], [3.107, 3.1, 7.469], [0.102, 6.146, 7.304], [7.594, 2.522, 5.91], [7.888, 10.376, 6.043], [9.635, 4.11, 13.705], [9.104, 5.886, 6.776], [1.35, 9.315, 8.505], [0.941, 10.065, 13.666], [9.894, 10.467, 10.075], [0.141, 8.648, 13.742], [2.081, 4.222, 8.004], [1.308, 1.248, 7.78], [0.946, 4.78, 6.997], [2.177, 1.953, 5.396], [0.682, 3.026, 15.309], [8.712, 1.345, 8.103], [6.764, 9.696, 11.247], [7.343, 9.203, 7.043], [6.665, 4.953, 6.502], [7.373, 2.314, 13.085], [1.139, 9.95, 5.916], [5.846, 0.186, 12.172], [4.106, 5.312, 9.733], [8.544, 0.18, 9.227], [5.803, 9.532, 7.435], [6.145, 2.661, 7.973], [0.892, 7.412, 6.655], [7.179, 6.339, 8.661], [1.865, 4.776, 13.598], [0.923, 3.702, 9.163], [0.244, 0.972, 10.986], [2.012, 0.276, 8.891], [4.918, 3.121, 5.658], [10.02, 5.024, 10.932], [10.025, 1.533, 5.814], [1.746, 0.842, 10.387], [8.189, 7.328, 11.998], [5.52, 4.549, 9.402], [3.613, 2.255, 6.169], [3.66, 4.715, 11.206], [4.695, 6.816, 9.849], [1.988, 9.671, 22.755], [8.994, 7.999, 23.885], [0.255, 5.563, 22.277], [0.261, 6.419, 20.403], [8.984, 2.603, 21.712], [0.058, 2.972, 18.967], [9.003, 4.573, 22.783], [0.4, 6.416, 17.382], [5.582, 7.858, 20.124], [7.244, 6.754, 24.013], [8.766, 4.044, 18.156], [5.518, 1.781, 19.837], [5.492, 1.607, 23.46], [1.997, 2.481, 19.63], [7.311, 1.112, 21.51], [7.258, 9.004, 20.293], [5.205, 4.428, 14.329], [0.351, 5.782, 15.439], [3.735, 0.272, 23.292], [7.236, 0.271, 23.304], [5.491, 8.008, 23.879], [5.683, 7.2, 18.19], [3.786, 3.724, 21.13], [3.024, 10.414, 15.956], [5.43, 10.25, 18.317], [3.746, 9.194, 24.595], [7.721, 6.337, 16.019], [8.994, 1.603, 23.476], [1.976, 1.609, 16.173], [4.692, 3.313, 16.17], [3.767, 0.684, 19.226], [3.754, 5.566, 22.276], [3.925, 8.967, 20.278], [1.993, 1.607, 23.458], [7.238, 6.286, 20.22], [1.983, 7.1, 22.079], [7.234, 0.556, 19.493], [3.563, 1.111, 21.392], [5.673, 1.505, 15.593], [3.667, 6.295, 20.307], [1.958, 2.627, 21.691], [5.505, 4.58, 22.772], [9.079, 6.795, 18.332], [0.233, 0.269, 23.302], [5.485, 7.099, 22.073], [3.744, 6.752, 24.016], [7.273, 1.742, 17.743], [0.24, 9.189, 24.604], [0.62, 0.454, 14.99], [6.724, 0.053, 16.506], [7.234, 9.192, 24.604], [2.251, 9.913, 18.704], [2.003, 4.577, 22.774], [0.245, 6.748, 24.022], [7.246, 3.653, 21.27], [7.259, 5.564, 22.275], [0.153, 3.731, 21.01], [3.796, 4.793, 17.027], [9.003, 1.799, 19.743], [5.493, 9.672, 22.743], [3.709, 3.931, 13.121], [0.11, 8.92, 19.901], [7.242, 5.971, 17.907], [9.057, 7.679, 20.163], [5.511, 2.683, 21.667], [1.99, 8.003, 23.884], [10.463, 8.267, 16.616], [3.545, 2.103, 17.557], [0.298, 1.305, 21.594], [8.997, 7.096, 22.077], [8.988, 9.667, 22.758], [2.08, 8.029, 20.067], [9.271, 1.806, 14.319], [5.536, 9.281, 15.53], [4.339, 0.235, 14.246], [2.086, 7.164, 18.229], [3.166, 7.438, 15.031], [2.449, 9.74, 13.244], [8.422, 6.694, 13.447], [0.962, 4.592, 18.16], [6.396, 4.155, 17.264], [7.599, 4.799, 14.303], [8.185, 3.126, 15.709], [8.232, 9.932, 18.022], [10.471, 9.972, 17.975], [0.45, 1.58, 17.568], [7.658, 8.862, 12.312], [8.892, 8.217, 15.084], [3.812, 8.396, 16.712], [3.257, 2.58, 14.822], [1.85, 7.228, 13.43], [3.037, 4.56, 18.938]]}, "structure_after_r2SCAN": {"cell_angstrom": [10.5, 10.5, 30.0], "elements": "Si O Si O O O O Si Si Si O Si Si O O O O O Si O O O Si Si O O Si O O Si Si O Si O O O O O Si O O Si O O O O O Si Si O O O O Si Si O O O O O O Si Si O O O O Si O Si O O O Hf Hf O Hf Hf O Hf Hf O O O O O O O O O Hf Hf Hf O O O O O O O Hf Hf Hf Hf O O O O Hf O O O Hf O O Hf O O O O O Hf O O O O O Hf O O O O Hf O Hf Hf Hf Hf O O O O O Hf Ho O Ho O O O O O O Ho O O Ho O O Ho Ho O Ho Ho", "tags": "11111001000011011001110101010110000100111000010100101100000111001011101122211121121121111122211112121112121211111212221211212212111211111211122111111111111111111111", "positions_angstrom": [[6.258, 7.015, 9.849], [-0.026, 0.679, 12.525], [9.916, 3.772, 9.931], [4.411, 2.192, 12.469], [7.483, 0.336, 10.393], [4.228, 0.771, 6.343], [3.615, 0.023, 8.697], [0.027, 6.542, 10.497], [8.544, 1.323, 6.459], [1.654, 8.799, 6.963], [7.317, 7.693, 6.44], [6.32, 3.353, 6.495], [0.244, 4.412, 14.267], [9.993, 2.429, 10.83], [10.498, 6.438, 8.884], [6.879, 6.419, 11.245], [8.287, 3.756, 9.357], [3.289, 8.769, 6.794], [4.272, 9.977, 7.312], [1.32, 6.963, 11.29], [7.981, 10.491, 14.981], [6.281, 8.64, 10.113], [1.027, 1.058, 6.174], [6.646, 3.4, 9.354], [3.034, 5.487, 8.36], [6.215, 2.476, 10.584], [7.544, 6.204, 7.083], [9.273, 7.535, 10.879], [8.376, 9.32, 8.323], [5.963, 1.9, 12.058], [7.403, 3.301, 17.023], [3.107, 3.1, 7.469], [0.102, 6.146, 7.304], [7.594, 2.522, 5.91], [7.888, 10.376, 6.043], [9.359, 4.09, 13.487], [9.104, 5.886, 6.776], [1.35, 9.315, 8.505], [0.656, 10.07, 13.594], [9.919, 10.456, 10.022], [-0.188, 8.688, 13.57], [2.081, 4.222, 8.004], [1.308, 1.248, 7.78], [0.946, 4.78, 6.997], [2.177, 1.953, 5.396], [0.413, 3.021, 15.062], [8.712, 1.345, 8.103], [6.716, 9.701, 11.243], [7.343, 9.203, 7.043], [6.665, 4.953, 6.502], [7.124, 2.441, 13.016], [1.139, 9.95, 5.916], [5.757, 0.197, 12.111], [4.091, 5.338, 9.678], [8.544, 0.18, 9.227], [5.803, 9.532, 7.435], [6.145, 2.661, 7.973], [0.892, 7.412, 6.655], [7.179, 6.339, 8.661], [1.598, 4.756, 13.375], [0.915, 3.72, 9.154], [0.204, 0.998, 10.944], [2.012, 0.276, 8.891], [4.918, 3.121, 5.658], [9.978, 5.047, 10.904], [10.025, 1.533, 5.814], [1.728, 0.871, 10.382], [8.092, 7.292, 11.915], [5.519, 4.58, 9.392], [3.613, 2.255, 6.169], [3.549, 4.728, 11.08], [4.658, 6.852, 9.762], [1.581, 9.864, 22.402], [8.587, 8.192, 23.532], [-0.152, 5.756, 21.924], [-0.121, 6.616, 20.047], [8.573, 2.81, 21.383], [-0.313, 3.092, 18.667], [8.596, 4.766, 22.429], [0.003, 6.517, 17.095], [5.194, 8.049, 19.773], [6.838, 6.947, 23.66], [8.373, 4.198, 17.945], [5.133, 1.921, 19.508], [5.085, 1.8, 23.106], [1.61, 2.687, 19.31], [6.904, 1.324, 21.183], [6.872, 9.175, 20.018], [4.93, 4.438, 14.127], [0.125, 5.813, 15.154], [3.328, 0.465, 22.939], [6.829, 0.464, 22.951], [5.084, 8.201, 23.526], [5.295, 7.353, 17.848], [3.384, 3.912, 20.786], [2.787, 10.468, 15.736], [5.103, 10.314, 18.062], [3.34, 9.387, 24.242], [7.368, 6.426, 15.734], [8.588, 1.796, 23.122], [1.7, 1.632, 15.984], [4.378, 3.357, 15.962], [3.424, 0.744, 18.956], [3.348, 5.759, 21.922], [3.519, 9.153, 19.943], [1.587, 1.8, 23.104], [6.817, 6.474, 19.873], [1.576, 7.293, 21.725], [6.875, 0.71, 19.208], [3.162, 1.285, 21.049], [5.358, 1.571, 15.335], [3.268, 6.479, 19.962], [1.554, 2.827, 21.357], [5.098, 4.773, 22.419], [8.674, 6.926, 18.026], [-0.173, 0.462, 22.949], [5.078, 7.292, 21.72], [3.337, 6.945, 23.663], [6.915, 1.851, 17.457], [-0.167, 9.382, 24.251], [0.288, 0.392, 14.96], [6.401, 0.134, 16.237], [6.827, 9.385, 24.251], [1.851, 10.047, 18.341], [1.597, 4.77, 22.421], [-0.162, 6.941, 23.669], [6.836, 3.853, 20.914], [6.853, 5.757, 21.922], [-0.244, 3.923, 20.683], [3.447, 4.834, 16.782], [8.595, 1.973, 19.44], [5.086, 9.865, 22.39], [3.458, 3.91, 12.951], [-0.288, 9.102, 19.508], [6.855, 6.091, 17.614], [8.655, 7.891, 19.806], [5.11, 2.872, 21.322], [1.584, 8.196, 23.531], [10.049, 8.316, 16.278], [3.225, 2.147, 17.306], [-0.106, 1.502, 21.245], [8.59, 7.289, 21.724], [8.581, 9.86, 22.405], [1.655, 8.198, 19.709], [9.029, 1.867, 14.177], [5.261, 9.339, 15.254], [4.026, 0.279, 14.006], [1.691, 7.26, 17.905], [2.914, 7.477, 14.855], [2.162, 9.808, 13.156], [8.373, 6.63, 13.325], [0.562, 4.7, 17.828], [6.052, 4.255, 16.969], [7.334, 4.805, 14.083], [7.955, 3.241, 15.52], [7.898, 10.032, 17.758], [10.096, 10.082, 17.537], [0.079, 1.694, 17.301], [7.541, 8.812, 12.334], [8.474, 8.316, 14.803], [3.553, 8.494, 16.482], [2.959, 2.578, 14.584], [1.45, 7.161, 13.466], [2.598, 4.755, 18.648]]}, "notes_on_the_results": {"known_limit": "Where our DFT code holds a lanthanide's 4f shell in the core, it uses pslibrary's PAW files with an added f projector. That projector was set by agreement with VASP, so a repeat in VASP isn't wholly independent. "}, "run_times": ["melt and quench of 2 cells with the learned potential PET-MAD, 64 runs (164 atoms): 2,412 to 5,199 s each on 4 vCPUs (AMD EPYC, Intel Xeon).", "r²SCAN relaxation in our DFT code, 128 runs (164 atoms): 117 to 1,041 s each on 16 vCPUs (AMD EPYC, Intel Xeon).", "HSE06 single point in our DFT code, 4 runs (164 atoms): 493 to 879 s each on 16 vCPUs (AMD EPYC, Intel Xeon)."]}